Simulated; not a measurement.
{"property": "formation energy and charge levels of a defect in a 2D semiconductor or insulator", "host": "monolayer MoTe₂ (2H)", "formula": "MoTe2", "defect": "Pt on a site of Mo beside O on a site of Te", "symbol": "Pt_Mo–O_Te", "series": ["Atoms on a site of Mo, beside O on a site of Te, in monolayer MoTe₂, with what is put in changing", "Monolayers with Pt on the site of a cation beside O on the site of an anion, with the host changing"], "method": "Plane-wave PAW DFT in our DFT code, on a free-standing monolayer that repeats only in its plane, with no symmetry and no vibrations. r²SCAN+rVV10 made 93 rough relaxations in a cell of 36 sites at one k-point, from different sites, remade bonds, random moves and net spins, and from the lowest neutral shapes among 120 relaxations in a learned potential. The search had no starts from the learned potential PET-MAD. In 3,051 other cases its starts gave a neutral form over 0.1 eV (4% of a typical gap) below the other first starts' in 1.0%, and such a form of another defect in 2.4%. That test covered only neutral states. r²SCAN+rVV10 relaxed the lowest few at each charge in the main cell of 108 sites at Γ, and HSE06, which has no dispersion here, relaxed the lowest few of those, and each charge's shape at the next. r²SCAN+rVV10 also tried HSE06's lowest. rev-vdW-DF2 relaxed only r²SCAN+rVV10's lowest, or failing that HSE06's. Each of these three functionals has its own lattice, which is held. Forces were brought under 0.025 eV/Å. The charges from −2 to +2 were tried. The screened hybrid is a single point on HSE06's structure. It is r²SCAN with a share of exact exchange that follows the sheet's calculated screening, from 5% at short range to 100% at long range. Spin–orbit coupling is only in the values that name it, which are single points with any moment along the normal. Each listed charge's lowest state in the main cell was tested by our DFT code's search for lower electronic states. A charged cell is corrected to a lone defect by our own form of the dielectric-slab correction (after Komsa and others, Phys. Rev. X 4, 031044), with r²SCAN+rVV10's static polarisabilities and the far atoms' potentials.", "lab_check_and_known_error": "This kind missed its lab check for levels, sites and ionisation energies, and passed it for the type of doping. The levels were measured by tunnelling in Mo and W dichalcogenides on substrates, while these sheets are free, and are themselves uncertain by 0.1 to 0.35 eV. With spin–orbit shifts added, HSE06's one-electron levels missed 21 measured depths by 0.30 eV on average (14% of the gap, against a mark of 10%), mostly by being shallower, and ordered 87% of clearly different pairs rightly. Its charge transition levels missed 12 by 0.29 eV (15%), the screened hybrid's by 0.27 (14%), and both ordered only 55% rightly. HSE06 had the measured type of doping in 24 of 26 cases, and the site, shape or spin in 10 of 14, some of them measured on thicker crystals, and two hosts' ionisation energies missed by 3% on average. Before doubtful measurements were set aside those were 25 of 29, 10 of 15 and, for three hosts, 6%. No formation energy was checked against a measurement. In r²SCAN+rVV10, and mostly in Mo and W dichalcogenides, a cell about twice as large moved formation energies and levels by 0.02 eV on average (under 1% of the mean energy or gap), though a shallow carrier's can move by 0.2. In that functional VASP repeated 49 formation energies to 0.02 eV on average (0.7% of their mean size), and 99 levels to under 0.01 eV (0.3% of the gap). In 59 cases from across this kind, a search with three times the starts found an HSE06 state that was over 0.1 eV lower (4% of a typical gap) at 10 of 195 charges, by up to 0.85 eV, though at none in a Mo or W dichalcogenide.", "definitions": "A defect counts as named while its guests stay near their sites and no other atom leaves its own by most of a bond. Other defects of the same atoms, such as swaps, weren't searched in full. Charge transition levels are thermodynamic, between the lowest shapes and spins found at each charge, and include the weakly screened energy of charging a sheet in vacuum. Of the band gaps, only the screened hybrid's and G₀W₀'s have that energy too, so a level just beyond another method's edge (a negative depth) can be inside a free sheet's gap. The screened hybrid's depths can be a few tenths of an eV too large, as its gap is mostly wider than G₀W₀'s and lacks spin–orbit coupling. A substrate or a dielectric would narrow the gap, and make donors and acceptors shallower. A carrier spreads over the cell if its mean weight on the outer half of the atoms is over 60% of that on all. A charge that is only such a carrier isn't counted, and a method that doesn't hold a charge has no value for its levels. A defect that is positive at mid-gap acts as a donor, and one that is negative as an acceptor, while a neutral one may still be a deep trap. There two charges are given where a level lies within 0.1 eV, and a neutral defect's spread carrier counts as given up. The screening length is 2π times the in-plane polarisability. One-electron levels are Kohn–Sham eigenvalues above that method's valence band, aligned by the far atoms with no charge correction. They're among the ten bands on either side of the last filled one, less those that spread over the cell. Without spin or spin–orbit coupling each holds two electrons. HSE06's solid reservoirs have r²SCAN+rVV10's cells, which are scaled to its own minimum unless they hold layers, chains or molecules. In a limit that is rich in one of the host's elements, the monolayer sets the other's, and no further compound is considered. A method in which the monolayer is unstable against its elements has no such limits. Heights count from the bent sheet, and nearest atoms are in Å from the defect's middle, with z along the normal. Moments are Hirshfeld's. A small v is a vacancy.", "notes": ["HSE06 suits metals poorly, so its formation energies that rest on metallic Pt are less sure, though the levels don't rest on that. In HSE06, r²SCAN+rVV10 and rev-vdW-DF2 that metal has a cohesion of about 4.9, 6.1 and 5.9 eV an atom.", "Pt_Mo–O_Te(0) has another spin within 0.05 eV in HSE06, so its spin is undecided.", "Pt_Mo–O_Te(-1) has opposed moments in HSE06, which favours them, so it may be a broken-symmetry stand-in for the true spin state. Its largest moment is 0.8 μB there, and 0.8 in r²SCAN+rVV10.", "Pt_Mo–O_Te(-1) ended with other moments in rev-vdW-DF2 than it started with.", "Pt_Mo–O_Te(-2) is counted, in r²SCAN+rVV10 and the runs that start from it, with a net spin of 0 μB.", "Pt_Mo–O_Te(-2) has another spin within 0.05 eV in HSE06, so its spin is undecided.", "Pt_Mo–O_Te(-2) ended with other moments in rev-vdW-DF2 than it started with.", "In HSE06 the level to the charge +2 lies well inside the valence band, and isn't listed."], "host_values": {"lattice_constants_Å": {"HSE06": [3.512], "r²SCAN+rVV10": [3.54], "rev-vdW-DF2": [3.538]}, "bonds_in_HSE06_Å": {"Mo–Te": [2.7]}, "band_gap_eV": {"HSE06": 1.57, "screened hybrid": 1.9, "r²SCAN+rVV10": 1.17, "rev-vdW-DF2": 1.11, "r²SCAN+rVV10 with spin–orbit coupling": 1.04, "G₀W₀ from r²SCAN, on HSE06's structure": 1.67}, "valence_band_from_the_vacuum_eV": {"HSE06": -5.22, "screened hybrid": -5.4, "r²SCAN+rVV10": -5.08, "rev-vdW-DF2": -5.08, "r²SCAN+rVV10 with spin–orbit coupling": -4.95}, "static_screening_length_in_r²SCAN+rVV10_Å": 67.6, "carriers_trapped_by_the_perfect_sheet": {"about": "In the same cells and methods, the sheet with no defect was searched for a pair of holes or of electrons that traps itself, from joined atoms and broken bonds, and in HSE06 for a single carrier, from a few distortions. A positive depth means that they are lower trapped than in the band, and a negative one that the state is metastable. No barrier to trapping was calculated, and none of this was checked against a measurement.", "states": [{"carriers": "an electron", "structure_in_HSE06": "No bond is made or broken. The largest moment is 0.78 μB, on Mo.", "transition": "(0/-1)", "below_the_conduction_band_eV": {"HSE06": -0.06, "screened hybrid": 0.02}}, {"carriers": "two electrons", "structure_in_HSE06": "No bond is made or broken. The largest moment is 0.80 μB, on Mo.", "transition": "(0/-2)", "below_the_conduction_band_eV": {"HSE06": -0.33, "screened hybrid": -0.24}}]}, "formation_energy_eV_per_formula_unit": {"HSE06": -1.0, "r²SCAN+rVV10": -0.66, "rev-vdW-DF2": -0.53}}, "formation_energy_when_neutral_eV": {"from fcc Pt, O₂ gas, bcc Mo and solid Te (P3_121)": {"HSE06": 0.39, "r²SCAN+rVV10": 0.1, "rev-vdW-DF2": 0.09}, "on the two limits": "They are lower bounds, since a guest's own compounds with the host's elements may form first, which can raise them by several eV.", "Mo-rich, with Pt from fcc Pt and O from O₂ gas": {"HSE06": -0.11, "r²SCAN+rVV10": -0.23, "rev-vdW-DF2": -0.18}, "Te-rich, with Pt from fcc Pt and O from O₂ gas": {"HSE06": -0.61, "r²SCAN+rVV10": -0.56, "rev-vdW-DF2": -0.44}}, "energy_to_part_it_into_its_two_neutral_defects_eV": {"HSE06": -0.09, "r²SCAN+rVV10": 0.07, "rev-vdW-DF2": 0.1}, "charge_with_the_Fermi_level_at_mid_gap": {"HSE06": "0 or -1", "screened hybrid": "0", "r²SCAN+rVV10": "0", "rev-vdW-DF2": "0"}, "charges_stable_within_the_gap": {"HSE06": [1, 0, -1], "screened hybrid": [1, 0, -1]}, "charge_transition_levels": [{"transition": "(+1/0)", "from_the_vacuum_eV": {"HSE06": -4.97, "screened hybrid": -4.89, "r²SCAN+rVV10": -4.94, "rev-vdW-DF2": -4.88, "r²SCAN+rVV10 with spin–orbit coupling": -4.92}, "above_the_valence_band_eV": {"HSE06": 0.25, "screened hybrid": 0.51, "r²SCAN+rVV10": 0.13, "rev-vdW-DF2": 0.2, "r²SCAN+rVV10 with spin–orbit coupling": 0.02}, "below_the_conduction_band_eV": {"HSE06": 1.32, "screened hybrid": 1.39, "r²SCAN+rVV10": 1.04, "rev-vdW-DF2": 0.91, "r²SCAN+rVV10 with spin–orbit coupling": 1.01}}, {"transition": "(0/-1)", "from_the_vacuum_eV": {"HSE06": -4.36, "screened hybrid": -4.28, "r²SCAN+rVV10": -4.28, "rev-vdW-DF2": -4.34, "r²SCAN+rVV10 with spin–orbit coupling": -4.26}, "above_the_valence_band_eV": {"HSE06": 0.86, "screened hybrid": 1.12, "r²SCAN+rVV10": 0.79, "rev-vdW-DF2": 0.74, "r²SCAN+rVV10 with spin–orbit coupling": 0.68}, "below_the_conduction_band_eV": {"HSE06": 0.71, "screened hybrid": 0.78, "r²SCAN+rVV10": 0.38, "rev-vdW-DF2": 0.37, "r²SCAN+rVV10 with spin–orbit coupling": 0.35}}, {"transition": "(-1/-2)", "from_the_vacuum_eV": {"HSE06": -3.5, "screened hybrid": -3.4, "r²SCAN+rVV10": -3.53, "rev-vdW-DF2": -3.52, "r²SCAN+rVV10 with spin–orbit coupling": -3.51}, "above_the_valence_band_eV": {"HSE06": 1.71, "screened hybrid": 2.0, "r²SCAN+rVV10": 1.55, "rev-vdW-DF2": 1.56, "r²SCAN+rVV10 with spin–orbit coupling": 1.43}, "below_the_conduction_band_eV": {"HSE06": -0.14, "screened hybrid": -0.1, "r²SCAN+rVV10": -0.38, "rev-vdW-DF2": -0.45, "r²SCAN+rVV10 with spin–orbit coupling": -0.39}, "notes_on_the_results": {"caution": ["In HSE06 and the screened hybrid the perfect sheet's own level for trapped electrons is deeper than this one or within 0.2 eV of it, so in this step the defect holds them little better, if at all. At the charge -2, r²SCAN+rVV10 has another shape or spin than HSE06, and rev-vdW-DF2 starts from that."]}}], "agreement_of_the_methods": "HSE06, r²SCAN+rVV10 and rev-vdW-DF2 agree on the sign of the formation energy from the elements, and span 0.30 eV, or 77% of the largest. HSE06, screened hybrid, r²SCAN+rVV10 and rev-vdW-DF2 agree on its charge at mid-gap, though a level lies close to there. From the vacuum, the 4 functionals' (+1/0) levels span 0.09 eV, or 6% of HSE06's gap. From the vacuum, the 4 functionals' (0/-1) levels span 0.08 eV, or 5% of HSE06's gap. From the vacuum, the 4 functionals' (-1/-2) levels span 0.13 eV, or 8% of HSE06's gap.", "states": [{"charge": 1, "method": "HSE06", "net_spin_μB": 1, "structure": "One Pt lies 0.31 Å along the normal and 0.52 Å sideways from a site of Mo, with 5 Te at 2.58, 2.62, 2.64, 2.67 and 2.76 Å and 3 Mo at 3.08, 3.22 and 3.41 Å. One O lies 0.75 Å inwards and 0.46 Å sideways from a site of Te, with 2 Mo at 1.88 and 1.99 Å. The two sites are 2.71 Å apart. Of the host's atoms, these have drawn together: Mo–Mo from 3.51 to 3.10 Å. The Pt and the O are 3.32 Å apart.", "largest_moments_μB": ["Mo 0.62", "Mo 0.43", "Mo -0.16", "Mo -0.11", "Mo 0.11", "Mo 0.11", "Te -0.05"], "Bader_charges_e": ["Pt -0.56", "O -1.04"], "one_electron_levels_in_the_gap_eV": {"HSE06": ["0.95: up, empty, 64% on Mo, 27% on Te, 5% on Pt", "1.16: up, empty, 51% on Mo, 37% on Te, 9% on Pt", "1.37: up, empty, 67% on Mo, 28% on Te, 5% on Pt", "0.96: down, empty, 65% on Mo, 29% on Te, 5% on Pt", "1.15: down, empty, 64% on Mo, 28% on Te, 6% on Pt", "1.30: down, empty, 49% on Mo, 39% on Te, 11% on Pt"], "r²SCAN+rVV10 with spin–orbit coupling": ["0.46 (×2): empty", "0.63: empty", "0.71: empty", "0.81: empty", "0.88: empty"]}, "charge_correction_eV": 0.64, "nearest_atoms": ["Pt -0.10 -1.50 -0.39", "O 0.10 1.50 1.01", "Mo -1.40 2.13 0.05", "Mo 1.70 2.12 0.00", "Te 1.71 -1.88 1.53", "Te -1.96 -2.17 -2.05", "Te 0.11 0.84 -1.85", "Te -1.69 -2.03 1.63", "Te 1.95 -2.05 -1.92", "Mo -1.76 -4.08 -0.14", "Mo 1.83 -4.05 -0.12", "Te 1.80 4.10 1.83", "Te -1.66 4.11 1.85", "Te -3.29 1.03 1.72", "Mo -3.46 -1.07 -0.07", "Te 3.50 1.07 1.76", "Mo 3.66 -0.94 -0.07", "Mo 0.06 5.10 0.01", "Te 0.05 -5.10 -1.89", "Te 0.04 -5.03 1.67"]}, {"charge": 0, "method": "HSE06", "net_spin_μB": 2, "structure": "One Pt lies 0.31 Å along the normal and 0.57 Å sideways from a site of Mo, with 5 Te at 2.59 (×2), 2.63 (×2) and 2.77 Å and 2 Mo at 3.07 and 3.15 Å. One O lies 0.76 Å inwards and 0.48 Å sideways from a site of Te, with 2 Mo at 1.90 and 1.96 Å. The two sites are 2.70 Å apart. Of the host's atoms, these have drawn together: Mo–Mo from 3.51 to 3.09 Å. The Pt and the O are 3.38 Å apart.", "largest_moments_μB": ["Mo 0.91", "Mo 0.69", "Mo 0.45", "Mo 0.16", "Mo -0.14", "Mo -0.13", "Mo -0.08"], "Bader_charges_e": ["Pt -0.54", "O -1.04"], "one_electron_levels_in_the_gap_eV": {"HSE06": ["0.07: up, filled, 66% on Mo, 30% on Te", "0.10: up, filled, 67% on Mo, 27% on Te", "1.09: up, empty, 61% on Mo, 28% on Te, 7% on O, 5% on Pt", "1.27: up, empty, 61% on Mo, 33% on Te, 6% on Pt", "1.14: down, empty, 62% on Mo, 31% on Te, 6% on Pt", "1.39 (×2): down, empty, 60% on Mo, 32% on Te, 6% on Pt"], "r²SCAN+rVV10 with spin–orbit coupling": ["0.03: filled", "0.16: filled", "0.64: empty", "0.68: empty", "0.77: empty", "0.84: empty", "0.91: empty"]}, "nearest_atoms": ["Pt -0.04 -1.54 -0.40", "O 0.04 1.54 1.00", "Mo 1.54 2.22 0.05", "Mo -1.55 2.13 0.03", "Te 1.74 -1.87 1.51", "Te -1.72 -1.96 1.58", "Te 0.03 0.84 -1.83", "Te -1.98 -2.11 -2.02", "Te 2.00 -2.04 -1.93", "Mo -1.80 -4.05 -0.15", "Mo 1.84 -4.04 -0.13", "Te -1.70 4.13 1.84", "Te 1.77 4.16 1.88", "Te 3.42 1.08 1.71", "Te -3.38 1.04 1.74", "Mo -3.57 -1.00 -0.09", "Mo 3.76 -1.03 -0.07", "Mo 0.06 5.14 0.02", "Te 0.04 -5.06 -1.89", "Te 0.03 -4.98 1.66", "Te -1.71 4.11 -1.77"], "next_states_found": [{"higher_by_eV": {"HSE06": 0.0}, "net_spin_μB": 0, "structure": "One Pt lies 0.31 Å along the normal and 0.58 Å sideways from a site of Mo, with 5 Te at 2.58, 2.61, 2.63 (×2) and 2.77 Å and 2 Mo at 3.06 and 3.16 Å. One O lies 0.77 Å inwards and 0.48 Å sideways from a site of Te, with 2 Mo at 1.90 and 1.95 Å. The two sites are 2.71 Å apart. Of the host's atoms, these have drawn together: Mo–Mo from 3.51 to 3.09 Å. The Pt and the O are 3.39 Å apart. Its moments are opposed (a broken-symmetry state), so this isn't a true gap between multiplets."}, {"higher_by_eV": {"HSE06": 0.12}, "net_spin_μB": 0, "structure": "One Pt lies 0.31 Å along the normal and 0.60 Å sideways from a site of Mo, with 5 Te at 2.58, 2.62 (×2), 2.65 and 2.77 Å and 3 Mo at 3.02, 3.20 and 3.35 Å. One O lies 0.79 Å inwards and 0.42 Å sideways from a site of Te, with 2 Mo at 1.86 and 2.01 Å. The two sites are 2.71 Å apart. Of the host's atoms, these have drawn together: Mo–Mo from 3.51 to 3.12 Å. The Pt and the O are 3.31 Å apart."}]}, {"charge": -1, "method": "HSE06", "net_spin_μB": 1, "structure": "One Pt lies 0.32 Å along the normal and 0.66 Å sideways from a site of Mo, with 5 Te at 2.60 (×4) and 2.78 Å and 2 Mo at 3.05 Å. One O lies 0.77 Å inwards and 0.48 Å sideways from a site of Te, with 2 Mo at 1.92 Å. The two sites are 2.71 Å apart. Of the host's atoms, these have drawn together: Mo–Mo from 3.51 to 3.09 Å. The Pt and the O are 3.46 Å apart.", "largest_moments_μB": ["Mo 0.85", "Mo 0.85", "Mo -0.52", "Mo -0.51", "Mo 0.20", "Mo 0.09", "Mo 0.09"], "Bader_charges_e": ["Pt -0.54", "O -1.04"], "one_electron_levels_in_the_gap_eV": {"HSE06": ["0.13: up, filled, 60% on Mo, 33% on Te", "0.25: up, filled, 61% on Mo, 35% on Te", "1.45: up, empty, 51% on Mo, 37% on Te, 9% on Pt", "0.18: down, filled, 70% on Mo, 27% on Te", "1.17: down, empty, 59% on Mo, 27% on Te, 9% on O, 5% on Pt", "1.48: down, empty, 56% on Mo, 37% on Te, 6% on Pt"], "r²SCAN+rVV10 with spin–orbit coupling": ["0.10: filled", "0.24 (×2): filled", "0.75: empty", "0.92: empty", "0.98: empty"]}, "charge_correction_eV": 0.64, "nearest_atoms": ["Pt 0.00 -1.58 -0.41", "O 0.00 1.58 1.00", "Mo 1.54 2.22 0.05", "Mo -1.55 2.22 0.05", "Te -1.76 -1.85 1.51", "Te 1.76 -1.85 1.51", "Te 0.00 0.84 -1.78", "Te 2.03 -2.01 -1.98", "Te -2.02 -2.01 -1.98", "Mo 1.85 -4.00 -0.15", "Mo -1.85 -4.00 -0.15", "Te -1.74 4.20 1.86", "Te 1.74 4.20 1.86", "Te 3.41 1.11 1.72", "Te -3.41 1.11 1.72", "Te 0.00 -4.99 -1.89", "Mo 3.74 -0.97 -0.08", "Mo -3.74 -0.96 -0.08", "Mo 0.00 5.21 0.03", "Te 0.00 -4.90 1.63", "Te -1.74 4.16 -1.78", "Te 1.74 4.16 -1.78"], "next_states_found": [{"higher_by_eV": {"HSE06": 0.06}, "net_spin_μB": 3, "structure": "One Pt lies 0.32 Å along the normal and 0.62 Å sideways from a site of Mo, with 5 Te at 2.60 (×2), 2.62 (×2) and 2.77 Å and 2 Mo at 3.08 Å. One O lies 0.75 Å inwards and 0.53 Å sideways from a site of Te, with 2 Mo at 1.92 Å. The two sites are 2.71 Å apart. Of the host's atoms, these have drawn together: Mo–Mo from 3.51 to 3.08 Å. The Pt and the O are 3.49 Å apart."}]}, {"charge": -2, "method": "HSE06", "net_spin_μB": 4, "structure": "One Pt lies 0.30 Å along the normal and 0.70 Å sideways from a site of Mo, with 5 Te at 2.59 (×2), 2.61 (×2) and 2.75 Å and 2 Mo at 3.04 Å. One O lies 0.70 Å inwards and 0.56 Å sideways from a site of Te, with 2 Mo at 1.94 Å. The two sites are 2.71 Å apart. Of the host's atoms, these have drawn together: Mo–Mo from 3.51 to 3.02 Å. The Pt and the O are 3.60 Å apart.", "largest_moments_μB": ["Mo 0.94", "Mo 0.94", "Mo 0.94", "Mo 0.93", "Mo -0.20", "Mo 0.15", "Mo 0.15"], "Bader_charges_e": ["Pt -0.55", "O -1.06"], "one_electron_levels_in_the_gap_eV": {"HSE06": ["0.11: up, filled, 59% on Mo, 32% on Te, 5% on O", "0.35: up, filled, 66% on Mo, 32% on Te", "0.61: up, filled, 53% on Mo, 33% on Te, 10% on O", "0.05: down, filled, 57% on Mo, 39% on Te", "0.09: down, filled, 59% on Mo, 34% on Te, 5% on O", "0.13: down, filled, 55% on Mo, 36% on Te, 7% on O", "1.55: down, empty, 54% on Mo, 40% on Te, 6% on Pt"], "r²SCAN+rVV10 with spin–orbit coupling": ["0.03 (×2): filled", "0.30 (×2): filled", "0.46 (×2): filled"]}, "charge_correction_eV": 2.61, "nearest_atoms": ["Pt 0.00 -1.64 -0.39", "O 0.00 1.64 1.09", "Mo 1.51 2.30 0.07", "Mo -1.51 2.30 0.06", "Te 0.00 0.77 -1.70", "Te 1.77 -1.89 1.51", "Te -1.77 -1.89 1.51", "Te 2.01 -2.04 -1.97", "Te -2.01 -2.04 -1.97", "Mo 1.85 -4.05 -0.15", "Mo -1.85 -4.05 -0.15", "Te -1.73 4.23 1.90", "Te 1.73 4.23 1.90", "Te 3.37 1.05 1.70", "Te -3.37 1.05 1.70", "Te 0.00 -5.02 -1.89", "Mo 0.00 5.22 0.03", "Mo 3.77 -1.04 -0.09", "Mo -3.77 -1.04 -0.09", "Te 0.00 -4.94 1.63"], "next_states_found": [{"higher_by_eV": {"HSE06": 0.0}, "net_spin_μB": 2, "structure": "One Pt lies 0.31 Å along the normal and 0.69 Å sideways from a site of Mo, with 5 Te at 2.59 (×2), 2.61 (×2) and 2.76 Å and 2 Mo at 3.04 Å. One O lies 0.73 Å inwards and 0.51 Å sideways from a site of Te, with 2 Mo at 1.92 and 1.95 Å. The two sites are 2.70 Å apart. Of the host's atoms, these have drawn together: Mo–Mo from 3.51 to 3.05 Å. The Pt and the O are 3.53 Å apart. Its moments are opposed (a broken-symmetry state), so this isn't a true gap between multiplets."}, {"higher_by_eV": {"HSE06": 0.24}, "net_spin_μB": 2, "structure": "One Pt lies 0.97 Å sideways from a site of Mo, with 4 Te at 2.57 Å and 2 Mo at 2.91 Å. From it, that site's other neighbours are 1 Te at 3.95 Å. One O lies 0.99 Å inwards and 0.36 Å sideways from a site of Te, with 2 Mo at 1.91 Å. The two sites are 2.71 Å apart. Of the host's atoms, these have drawn together: Mo–Mo from 3.51 to 3.05 Å. The Pt and the O are 3.44 Å apart. Its moments are opposed (a broken-symmetry state), so this isn't a true gap between multiplets."}]}], "lowest_neutral_shapes_of_the_search": [{"method": "r²SCAN+rVV10, roughly, in the small cell", "above_the_lowest_eV": 0.0, "net_spin_μB": 0, "structure": "One Pt lies 0.28 Å along the normal and 0.58 Å sideways from a site of Mo, with 5 Te at 2.59, 2.63 (×2), 2.66 and 2.78 Å and 3 Mo at 3.03, 3.30 and 3.37 Å. One O lies 0.77 Å inwards and 0.45 Å sideways from a site of Te, with 2 Mo at 1.91 and 1.98 Å. The two sites are 2.71 Å apart. Of the host's atoms, these have drawn together: Mo–Mo from 3.54 to 3.14 Å. The Pt and the O are 3.32 Å apart."}, {"method": "r²SCAN+rVV10, roughly, in the small cell", "above_the_lowest_eV": 0.1, "net_spin_μB": 2, "structure": "One Pt lies 0.28 Å along the normal and 0.58 Å sideways from a site of Mo, with 5 Te at 2.60 (×2), 2.64 (×2) and 2.80 Å and 2 Mo at 3.09 and 3.17 Å. One O lies 0.74 Å inwards and 0.47 Å sideways from a site of Te, with 2 Mo at 1.92 and 1.97 Å. The two sites are 2.72 Å apart. Of the host's atoms, these have drawn together: Mo–Mo from 3.54 to 3.11 Å. The Pt and the O are 3.38 Å apart."}, {"method": "r²SCAN+rVV10, roughly, in the small cell", "above_the_lowest_eV": 0.79, "net_spin_μB": 0, "structure": "One Pt lies 0.15 Å along the normal and 0.43 Å sideways from a site of Mo, with 1 O at 2.30 Å, 5 Te at 2.60, 2.65, 2.69, 2.74 and 2.82 Å and 2 Mo at 3.03 and 3.28 Å. One O lies 0.89 Å inwards and 0.27 Å sideways from a site of Te, with 2 Mo at 1.99 and 2.05 Å and 1 Pt at 2.30 Å. The two sites are 2.71 Å apart. Of the host's atoms, these have drawn together: Te–Te from 3.59 to 3.16 Å. The Pt and the O are 2.30 Å apart."}, {"method": "r²SCAN+rVV10, roughly, in the small cell", "above_the_lowest_eV": 0.82, "net_spin_μB": 0, "structure": "One Pt lies 0.43 Å along the normal and 0.79 Å sideways from a site of Mo, with 1 O at 2.20 Å, 4 Te at 2.56, 2.61, 2.64 and 2.77 Å and 3 Mo at 2.84, 3.08 and 3.34 Å. From it, that site's other neighbours are 1 Te at 3.90 Å. One O lies 0.97 Å inwards and 0.25 Å sideways from a site of Te, with 2 Mo at 1.97 and 2.04 Å and 1 Pt at 2.20 Å. The two sites are 2.72 Å apart. The Pt and the O are 2.20 Å apart."}], "run_times": ["r²SCAN+rVV10 single point in our DFT code (36 atoms): 14 s on 4 vCPUs (AMD EPYC).", "r²SCAN+rVV10 rough relaxations of the search, up to eight in turn, in our DFT code, 21 runs (36 atoms): 87 to 1,816 s each on 4 vCPUs (AMD EPYC 9755, AMD EPYC 9845).", "relaxations with a learned potential, and not DFT (36 atoms): 7 s on one shared H100.", "r²SCAN+rVV10 single point in our DFT code, 7 runs (108 atoms): 46 to 422 s each on 16 vCPUs (AMD EPYC, AMD EPYC 9755).", "r²SCAN+rVV10 relaxation in our DFT code, 14 runs (108 atoms): 263 to 728 s each on 16 vCPUs (AMD EPYC 9755, Intel Xeon 6975P-C).", "HSE06 single point in our DFT code (108 atoms): 408 s on 16 vCPUs (AMD EPYC).", "HSE06 relaxation in our DFT code, 19 runs (108 atoms): 17 to 71 s each on one H100.", "HSE06 search for a lower electronic state in our DFT code, 5 runs (108 atoms): 85 to 138 s each on one H100.", "r²SCAN+rVV10 search for a lower electronic state in our DFT code, in which at least one calculation stopped for want of memory, 3 runs (108 atoms): 643 to 847 s each on 16 vCPUs (AMD EPYC 9755).", "r²SCAN+rVV10 search for a lower electronic state in our DFT code, 3 runs (108 atoms): 34 to 76 s each on one H100.", "screened hybrid single point in our DFT code (108 atoms): 43 s on one H200.", "screened hybrid single point with a search for a lower electronic state in our DFT code, 5 runs (108 atoms): 75 to 209 s each on one H100.", "rev-vdW-DF2 single point in our DFT code (108 atoms): 52 s on 16 vCPUs (AMD EPYC).", "rev-vdW-DF2 relaxation with a search for a lower electronic state in our DFT code, 5 runs (108 atoms): 281 to 1,185 s each on 16 vCPUs (AMD EPYC 9755).", "r²SCAN+rVV10 spin–orbit single point in our DFT code (108 atoms): 17 s on one H100.", "r²SCAN+rVV10 spin–orbit single point with a search for a lower electronic state in our DFT code, 5 runs (108 atoms): 39 to 103 s each on one H100.", "r²SCAN+rVV10 search for a lower electronic state in our DFT code, 4 runs (108 atoms): 1,348 to 1,398 s each on 16 vCPUs (AMD EPYC 9755)."]}